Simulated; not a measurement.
{"formula": "La4MgTi3O12", "space_group": "P-1", "property": "Bader charges", "method": {"name": "r²SCAN+U (U = 1.4 eV on Ti), with Bader's analysis of the density", "program": "our DFT code", "known_error": "In our tests on over 100 crystals, our DFT code's and VASP's mean charges of an element differed by 0.01 e in the median, and by about 0.3 e at most, in perchlorates, where our DFT code's match a calculation with all the electrons."}, "notes": ["Sites are numbered by element in the order of the structure's list, and are given only where an element's atoms differ by 0.05 e or more.", "A Bader charge is not an oxidation state: in a salt it's usually smaller, and in an alloy it also counts how the atoms share the space.", "Our own script averages the atoms' charges, and gives any maximum of the density on a bond between two like atoms of a non-metal or metalloid to those atoms.", "The remaining notes are on the crystal's structure and ground state.", "r²SCAN+U can choose the wrong magnetic order, or give one to a crystal that really has none.", "A U can give moments to a compound with one d electron that really has none, as it does the metal SrVO₃, and VO₂, whose ions really pair."], "caution": "The crystal's structure or ground state is in some doubt; see the notes after the results.", "structure": {"cell": {"a": 5.6, "b": 5.631, "c": 7.894, "alpha": 89.15, "beta": 90, "gamma": 89.62}, "sites": [["La", "2i", 0.0107, 0.4543, 0.2476], ["La", "2i", 0.496, 0.9628, 0.2489], ["Mg", "1a", 0, 0, 0], ["Ti", "1b", 0, 0, 0.5], ["Ti", "1e", 0.5, 0.5, 0], ["Ti", "1h", 0.5, 0.5, 0.5], ["O", "2i", 0.0812, 0.9836, 0.7463], ["O", "2i", 0.2243, 0.7058, 0.0419], ["O", "2i", 0.2115, 0.6989, 0.4575], ["O", "2i", 0.2952, 0.204, 0.4574], ["O", "2i", 0.2929, 0.2215, 0.0432], ["O", "2i", 0.4191, 0.4868, 0.7569]], "relaxed_in": "r²SCAN+U (U = 1.4 eV on Ti)", "starting_structure": "a calculated one from the Materials Project"}, "values": {"mean_charges_e": {"La": 2.13, "Mg": 1.75, "Ti": 2.15, "O": -1.39}, "charges_of_unlike_sites_e": {"Ti1": 2.05, "Ti2": 2.34, "Ti3": 2.05, "O1": -1.43, "O2": -1.4, "O3": -1.38, "O4": -1.39, "O5": -1.41, "O6": -1.36}, "mean_basin_volumes_Å3": {"La": 17.6, "Mg": 4.5, "Ti": 7.4, "O": 12.7}}, "ground_state": {"method": "r²SCAN+U", "program": "our DFT code", "energy_above_hull_meV_per_atom": 2, "magnetic_order": "ferromagnetic", "kind_of_order_is_decided_in_this_method": false}, "notes_on_the_results": {"notes": ["The remaining notes are on the crystal's structure and ground state.", "Learned potentials relaxed some other structures of this formula and put them higher, and DFT didn't calculate them, so one may still be lower.", "The magnetic order is undecided, since the lowest states are too close to rank with confidence.", "The gap depends on the order: in r²SCAN+U and on the same k-points, another state, with opposed spins and no net moment, has a gap that is 0.09 eV wider."]}, "run_times": {"this_property": ["Our DFT code, r²SCAN+U single point with Bader charges (20 atoms, 192 k-points, spin-polarised): 89 s on 16 vCPUs (AMD EPYC)."]}}